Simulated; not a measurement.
{"series": "The ions of FeCp(CO)ₙ, in the gas", "what_changes": "the number of CO ligands, n", "about": "These values are gathered from the members' own records, and the series may have further members that aren't given here. A pair of members is compared in the methods that have both. The methods disagree on it if two put it in opposite orders, each by more than any stated margin, and it's otherwise too close to tell if one is within that margin. Signs are counted likewise. A percentage is null where the mean size is within the margin. Agreement between methods doesn't show that they're right.", "quantities": [{"quantity": "the vertical ionisation energy, in eV", "methods_and_checks": ["Single points in PySCF, in a triple-zeta basis with diffuse functions (quadruple zeta for CCSD(T)), on ωB97X-D3(BJ) structures, with a shared spin–orbit shift and, unless the value is vertical, zero-point energy. A member may never have been made. The check that follows covers only the members that are marked as within it. On 24 measured vertical ionisation energies of transition metals' compounds (d⁰ and d¹⁰ halides and oxides, metallocenes and two carbonyls), ωB97M-V is off by a mean of 0.22 eV (2.3%), which passes the limit of 5% that was set beforehand, as do its trends."], "members": [{"member": "FeCp", "note": "It's within the check. The quartet of FeCp lies too close to its sextet to be sure of its spin.", "ωB97M-V": 6.65, "PBE0-D3(BJ)": 6.78, "r²SCAN-D4": 6.86, "B2GP-PLYP-D3(BJ)": 6.83, "CCSD(T)": 6.93}, {"member": "FeCp(CO)", "note": "In the reference determinant of B2GP-PLYP-D3(BJ), FeCp(CO) is a mixture of spins (⟨S²⟩ is 4.20, against 3.75 for a pure quartet), which makes B2GP-PLYP-D3(BJ) less sure.", "ωB97M-V": 7.39, "PBE0-D3(BJ)": 7.35, "r²SCAN-D4": 7.54, "B2GP-PLYP-D3(BJ)": 7.19, "CCSD(T)": 7.42}, {"member": "FeCp(CO)2", "note": "In the reference determinant of B2GP-PLYP-D3(BJ), FeCp(CO)2 is a mixture of spins (⟨S²⟩ is 1.00, against 0.75 for a pure doublet), which makes B2GP-PLYP-D3(BJ) less sure.", "ωB97M-V": 7.36, "PBE0-D3(BJ)": 7.39, "r²SCAN-D4": 7.64, "B2GP-PLYP-D3(BJ)": 7.76}], "agreement": {"margin": 0.05, "all methods": {"on_each_member's_sign": {"agree": 3, "disagree": 0}, "on_each_pair's_order": {"agree": 2, "disagree": 0, "too_close_to_tell": 1}}, "PBE0-D3(BJ) against ωB97M-V": {"on_each_member's_sign": {"agree": 3, "disagree": 0}, "on_each_pair's_order": {"agree": 2, "disagree": 0, "too_close_to_tell": 1}, "mean_difference": 0.04, "mean_absolute_difference_as_percent_of_the_mean_size": 0.9, "mean_absolute_difference_in_changes_between_members_as_percent_of_their_mean_size": 23.0}, "r²SCAN-D4 against ωB97M-V": {"on_each_member's_sign": {"agree": 3, "disagree": 0}, "on_each_pair's_order": {"agree": 2, "disagree": 0, "too_close_to_tell": 1}, "mean_difference": 0.213, "mean_absolute_difference_as_percent_of_the_mean_size": 3.0, "mean_absolute_difference_in_changes_between_members_as_percent_of_their_mean_size": 17.6}, "B2GP-PLYP-D3(BJ) against ωB97M-V": {"on_each_member's_sign": {"agree": 3, "disagree": 0}, "on_each_pair's_order": {"agree": 2, "disagree": 0, "too_close_to_tell": 1}, "mean_difference": 0.127, "mean_absolute_difference_as_percent_of_the_mean_size": 3.6, "mean_absolute_difference_in_changes_between_members_as_percent_of_their_mean_size": 81.1}, "CCSD(T) against ωB97M-V": {"on_each_member's_sign": {"agree": 2, "disagree": 0}, "on_each_pair's_order": {"agree": 1, "disagree": 0}, "mean_difference": 0.155, "mean_absolute_difference_as_percent_of_the_mean_size": 2.2, "mean_absolute_difference_in_changes_between_members_as_percent_of_their_mean_size": 33.8}}}, {"quantity": "the adiabatic ionisation energy, in eV", "methods_and_checks": ["Single points in PySCF, in a triple-zeta basis with diffuse functions (quadruple zeta for CCSD(T)), on ωB97X-D3(BJ) structures, with a shared spin–orbit shift and, unless the value is vertical, zero-point energy. A member may never have been made. Each ion has the lowest form that any start reached. Other isomers weren't searched for, and may lie lower. The check that follows covers only the members that are marked as within it. On 23 measured adiabatic ionisation energies of transition metals' compounds (small oxides, carbonyls, Cp compounds and three monofluorides), ωB97M-V is off by a mean of 0.22 eV (2.9%), which passes the limit of 5% that was set beforehand, as do its trends."], "members": [{"member": "FeCp", "note": "It's within the check. The quartet of FeCp lies too close to its sextet to be sure of its spin.", "ωB97M-V": 6.49, "PBE0-D3(BJ)": 6.62, "r²SCAN-D4": 6.67, "B2GP-PLYP-D3(BJ)": 6.67, "CCSD(T)": 6.72}, {"member": "FeCp(CO)", "note": "It's within the check. The methods disagree on the spin of FeCp(CO)⁺: the triplet is lower in r²SCAN-D4, by up to 0.03 eV. The relaxed FeCp(CO)⁺ is taken as the quintet in every method. In the reference determinant of B2GP-PLYP-D3(BJ), FeCp(CO) is a mixture of spins (⟨S²⟩ is 4.20, against 3.75 for a pure quartet), which makes B2GP-PLYP-D3(BJ) less sure.", "ωB97M-V": 6.94, "PBE0-D3(BJ)": 7.06, "r²SCAN-D4": 7.41, "B2GP-PLYP-D3(BJ)": 6.85, "CCSD(T)": 7.09}, {"member": "FeCp(CO)2", "note": "It's within the check. In the reference determinant of B2GP-PLYP-D3(BJ), FeCp(CO)2 is a mixture of spins (⟨S²⟩ is 1.00, against 0.75 for a pure doublet), which makes B2GP-PLYP-D3(BJ) less sure.", "ωB97M-V": 6.82, "PBE0-D3(BJ)": 7.0, "r²SCAN-D4": 7.4, "B2GP-PLYP-D3(BJ)": 7.51}], "agreement": {"margin": 0.05, "all methods": {"on_each_member's_sign": {"agree": 3, "disagree": 0}, "on_each_pair's_order": {"agree": 2, "disagree": 1}}, "PBE0-D3(BJ) against ωB97M-V": {"on_each_member's_sign": {"agree": 3, "disagree": 0}, "on_each_pair's_order": {"agree": 3, "disagree": 0}, "mean_difference": 0.143, "mean_absolute_difference_as_percent_of_the_mean_size": 2.1, "mean_absolute_difference_in_changes_between_members_as_percent_of_their_mean_size": 13.3}, "r²SCAN-D4 against ωB97M-V": {"on_each_member's_sign": {"agree": 3, "disagree": 0}, "on_each_pair's_order": {"agree": 2, "disagree": 0, "too_close_to_tell": 1}, "mean_difference": 0.41, "mean_absolute_difference_as_percent_of_the_mean_size": 6.1, "mean_absolute_difference_in_changes_between_members_as_percent_of_their_mean_size": 88.9}, "B2GP-PLYP-D3(BJ) against ωB97M-V": {"on_each_member's_sign": {"agree": 3, "disagree": 0}, "on_each_pair's_order": {"agree": 2, "disagree": 1}, "mean_difference": 0.26, "mean_absolute_difference_as_percent_of_the_mean_size": 4.7, "mean_absolute_difference_in_changes_between_members_as_percent_of_their_mean_size": 173.3}, "CCSD(T) against ωB97M-V": {"on_each_member's_sign": {"agree": 2, "disagree": 0}, "on_each_pair's_order": {"agree": 1, "disagree": 0}, "mean_difference": 0.19, "mean_absolute_difference_as_percent_of_the_mean_size": 2.8, "mean_absolute_difference_in_changes_between_members_as_percent_of_their_mean_size": 17.8}}}, {"quantity": "the adiabatic electron affinity, in eV", "methods_and_checks": ["Single points in PySCF, in a triple-zeta basis with diffuse functions (quadruple zeta for CCSD(T)), on ωB97X-D3(BJ) structures, with a shared spin–orbit shift and, unless the value is vertical, zero-point energy. A member may never have been made. Each ion has the lowest form that any start reached. Other isomers weren't searched for, and may lie lower. The check that follows covers only the members that are marked as within it. On 36 measured adiabatic electron affinities of transition metals' compounds (mostly oxides and carbonyls, with only two halides), ωB97M-V is off by a mean of 0.20 eV (9.8%), which passes the limit of 12% that was set beforehand, as do its trends."], "members": [{"member": "FeCp", "note": "The quartet of FeCp lies too close to its sextet to be sure of its spin.", "ωB97M-V": 0.87, "PBE0-D3(BJ)": 0.64, "r²SCAN-D4": 0.82, "B2GP-PLYP-D3(BJ)": 0.65, "CCSD(T)": 0.77}, {"member": "FeCp(CO)", "note": "In B2GP-PLYP-D3(BJ) the adiabatic affinity is above the vertical detachment energy, by up to 0.19 eV in electronic energy, which a method's own lowest structures and states couldn't give. These are single points on ωB97X-D3(BJ)'s, so at least one of the two values is poor there. In the reference determinant of B2GP-PLYP-D3(BJ), FeCp(CO) is a mixture of spins (⟨S²⟩ is 4.20, against 3.75 for a pure quartet), which makes B2GP-PLYP-D3(BJ) less sure. Its own record has more doubts.", "ωB97M-V": 0.55, "PBE0-D3(BJ)": 0.57, "r²SCAN-D4": 0.86, "B2GP-PLYP-D3(BJ)": 0.91, "CCSD(T)": 0.76}, {"member": "FeCp(CO)2", "note": "The double hybrid lies 1.33 eV outside the other functionals' range for this value. Either side may be wrong, as where one determinant describes a species badly. In the reference determinant of B2GP-PLYP-D3(BJ), FeCp(CO)2 is a mixture of spins (⟨S²⟩ is 1.00, against 0.75 for a pure doublet), which makes B2GP-PLYP-D3(BJ) less sure.", "ωB97M-V": 1.02, "PBE0-D3(BJ)": 1.12, "r²SCAN-D4": 1.4, "B2GP-PLYP-D3(BJ)": 2.73}], "agreement": {"margin": 0.05, "all methods": {"on_each_member's_sign": {"agree": 3, "disagree": 0}, "on_each_pair's_order": {"agree": 2, "disagree": 1}}, "PBE0-D3(BJ) against ωB97M-V": {"on_each_member's_sign": {"agree": 3, "disagree": 0}, "on_each_pair's_order": {"agree": 3, "disagree": 0}, "mean_difference": -0.0367, "mean_absolute_difference_as_percent_of_the_mean_size": 14.3, "mean_absolute_difference_in_changes_between_members_as_percent_of_their_mean_size": 70.2}, "r²SCAN-D4 against ωB97M-V": {"on_each_member's_sign": {"agree": 3, "disagree": 0}, "on_each_pair's_order": {"agree": 2, "disagree": 0, "too_close_to_tell": 1}, "mean_difference": 0.213, "mean_absolute_difference_as_percent_of_the_mean_size": 30.3, "mean_absolute_difference_in_changes_between_members_as_percent_of_their_mean_size": 91.5}, "B2GP-PLYP-D3(BJ) against ωB97M-V": {"on_each_member's_sign": {"agree": 3, "disagree": 0}, "on_each_pair's_order": {"agree": 2, "disagree": 1}, "mean_difference": 0.617, "mean_absolute_difference_as_percent_of_the_mean_size": 93.9, "mean_absolute_difference_in_changes_between_members_as_percent_of_their_mean_size": 410.6}, "CCSD(T) against ωB97M-V": {"on_each_member's_sign": {"agree": 2, "disagree": 0}, "on_each_pair's_order": {"agree": 0, "disagree": 0, "too_close_to_tell": 1}, "mean_difference": 0.055, "mean_absolute_difference_as_percent_of_the_mean_size": 21.8, "mean_absolute_difference_in_changes_between_members_as_percent_of_their_mean_size": 96.9}}}, {"quantity": "the peak of the total cross section for ionisation by electrons, in Å²", "methods_and_checks": ["The binary-encounter-Bethe (BEB) model, on PySCF's Hartree–Fock orbitals with its threshold moved to DFT's ionisation energy, or on G₀W₀'s levels from ωB97X-D3(BJ). Both have core potentials beyond Ne. On 1 measured peak cross section of a transition metal's compound, BEB on Hartree–Fock's levels is off by 0.30 Å² (2.0%), but that is too few to judge."], "members": [{"member": "FeCp", "note": "The quartet of FeCp lies too close to its sextet to be sure of its spin.", "BEB on Hartree–Fock's levels": 14.3, "BEB on G₀W₀'s levels": 15.6}, {"member": "FeCp(CO)", "note": "In the reference determinant of B2GP-PLYP-D3(BJ), FeCp(CO) is a mixture of spins (⟨S²⟩ is 4.20, against 3.75 for a pure quartet), which makes B2GP-PLYP-D3(BJ) less sure.", "BEB on Hartree–Fock's levels": 16.1, "BEB on G₀W₀'s levels": 19.1}, {"member": "FeCp(CO)2", "note": "In the reference determinant of B2GP-PLYP-D3(BJ), FeCp(CO)2 is a mixture of spins (⟨S²⟩ is 1.00, against 0.75 for a pure doublet), which makes B2GP-PLYP-D3(BJ) less sure.", "BEB on Hartree–Fock's levels": 18.2, "BEB on G₀W₀'s levels": 21.6}], "agreement": {"BEB on G₀W₀'s levels against BEB on Hartree–Fock's levels": {"on_each_member's_sign": {"agree": 3, "disagree": 0}, "on_each_pair's_order": {"agree": 3, "disagree": 0}, "mean_difference": 2.57, "mean_absolute_difference_as_percent_of_the_mean_size": 15.8, "mean_absolute_difference_in_changes_between_members_as_percent_of_their_mean_size": 53.8}}}, {"quantity": "the mean static electronic polarisability, in Å³", "methods_and_checks": ["ωB97M-V without its VV10 term, in PySCF, with all electrons in x2c-TZVPPall and diffuse functions. The polarisability is the electronic part alone, from the dipole in small static fields. The check that follows covers only the members that are marked as within it. On 16 measured polarisabilities (of hydrides, halides, three metallocenes and OsO4), ωB97M-V is off by a mean of 0.31 Å³ (3.6%), which passes the limit of 6% that was set beforehand, as do its trends."], "members": [{"member": "FeCp", "note": "The quartet of FeCp lies too close to its sextet to be sure of its spin.", "ωB97M-V": 13.8}, {"member": "FeCp(CO)", "note": "In the reference determinant of B2GP-PLYP-D3(BJ), FeCp(CO) is a mixture of spins (⟨S²⟩ is 4.20, against 3.75 for a pure quartet), which makes B2GP-PLYP-D3(BJ) less sure.", "ωB97M-V": 15.0}, {"member": "FeCp(CO)2", "note": "In the reference determinant of B2GP-PLYP-D3(BJ), FeCp(CO)2 is a mixture of spins (⟨S²⟩ is 1.00, against 0.75 for a pure doublet), which makes B2GP-PLYP-D3(BJ) less sure.", "ωB97M-V": 16.3}]}]}